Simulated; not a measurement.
{"formula": "Ti3SiC2", "space_group": "P6_3/mmc", "property": "sound speeds, the Debye temperature, and rough estimates of the thermal conductivity", "method": {"name": "Christoffel's equation for sound, starting from the crystal as relaxed in BLYP", "program": "dft", "run_in": "BLYP", "by_quantity": ["Debye temperature, longitudinal speed of sound, transverse speed of sound: BLYP, from the elastic constants"], "in_general": "The elastic constants, from strained cells in the ground state's own method, give the speeds and the Debye temperature. Cahill's model gives the conductivity of a glass, and Slack's formula a rough one for the crystal, with no scattering calculated and the anharmonicity guessed from Poisson's ratio. In our test on 51 measured crystals, with r²SCAN's elastic constants, Slack's was typically off by a factor of 2.6, either way. The ground state's own program gives the stresses. Our own scripts fit the elastic constants to them, and apply the published formulas."}, "values": {"longitudinal_sound_speed_of_a_polycrystal_in_km/s": 8.72, "shear_sound_speed_of_a_polycrystal_in_km/s": 5.32, "Debye_mean_of_the_sound_speeds_in_km/s": 5.87, "highest_sound_speed_in_any_direction_in_km/s": 8.76, "lowest_sound_speed_in_any_direction_in_km/s": 5.21, "acoustic_impedance_of_a_polycrystal_in_MRayl": 37.7, "Debye_temperature_from_the_elastic_constants_in_K": 753, "least_lattice_thermal_conductivity_at_300_K_by_Cahill's_model_in_W/(m_K)": 1.44, "lattice_thermal_conductivity_at_300_K_by_Slack's_formula_in_W/(m_K)": null}, "structure": {"cell": {"a": 3.118, "c": 17.864}, "sites": [["Ti", "2a", 0, 0, 0], ["Ti", "4f", "1/3", "2/3", 0.1345], ["Si", "2b", 0, 0, 0.25], ["C", "4f", "1/3", "2/3", 0.5728]], "relaxed_in": "BLYP", "starting_structure": "a measured one from the Crystallography Open Database"}, "notes_on_the_results": {"notes": ["Sound, from the elastic constants by the DFT code's BLYP: in a polycrystal 8.72 km/s lengthwise and 5.32 in shear, from a bulk modulus of 166 GPa, a shear modulus of 122 GPa and a density of 4.32 g/cm³. Its acoustic impedance is 37.7 MRayl.", "The three waves' speeds in km/s are 8.74, 5.37 and 5.34 along a; 8.53, 5.37 and 5.37 along c. Over all directions they range from 5.21 to 8.76.", "Debye temperature: 753 K, from a mean speed of 5.87 km/s, which is over the single crystal's directions and weights the slowest waves most.", "Cahill's model gives 1.44 W/(m K) at 300 K for the conductivity that its lattice would have as a glass, which is roughly the least that it could have.", "In BLYP it is a metal, whose electrons carry and scatter heat, so Slack's estimate is left out."]}, "run_times": {"this_calculation": ["BLYP relaxation in a fixed cell for the elastic constants, 4 runs (12 atoms, 1,936 k-points): from 26 s (4 steps) to 84 s (6 steps) on 16 vCPUs, summing to 3.3 min."]}}